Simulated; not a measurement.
{"formula": "In3AlAs4", "space_group": "P-43m", "property": "a dopant's or impurity's charge states, levels and formation energy", "of": {"defect": "Te on As's site"}, "series": ["Guests on As's site in In3AlAs4 (P-43m)", "Te on As's site in different crystals"], "results": {"r²SCAN+rVV10": {"method": {"name": "r²SCAN+rVV10 supercell at one k-point, searched from several starting structures in PBEsol, corrected for its size, and set against HSE06's band edges, with the energies of the states that are stable or nearly so from a larger supercell of 96 atoms at four k-points", "program": "VASP 6.6.1 for the supercells and the alignment of the band edges, and our DFT code for the host's permittivities, gap in HSE06 and competing phases, with our own scripts for the search, the relaxations and the size correction", "known_error": "As it's run here, 16 levels of single donors were 0.12 eV from measured ones on average, or 39% of their mean depth. It gave no value for 4 more, which may be the harder ones. The tests of the method as it's run here weren't blind: the calculation, and our rules for which values count, were refined after results on those cases had been seen, though nothing was fitted to them. With earlier builds and no larger supercell, a blind test missed our pass mark on 20 donors, whose depths were 0.15 eV from measured ones on average (75% of the mean depth). Formation energies were checked only for 8 interstitial 3d metals in Si, and were 0.43 eV (16%) from measured ones on average, and mostly too low.", "formation_energies": "They are VASP's, all lowered by 0.02 eV, which is our DFT code's difference from it on single points at a charge of +1, each with its own elements. That is because VASP's PAW files here are lighter."}, "values": {"host_band_gap_in_HSE06_eV": 1.04, "stable_charges": [1, 0], "transition_levels": [{"charges": "+1/0", "rests_on": "a hydrogen-like model with r²SCAN's band mass", "above_valence_band_eV": 1.03, "below_conduction_band_eV": 0.0, "kind": "shallow donor"}], "formation_energy_with_fermi_level_at_valence_band_top_eV": {"+1": -0.5, "0": 0.54}, "formation_energy_with_fermi_level_in_mid_gap_eV": 0.02, "growth_for_these_energies": {"favours_the_defect": "most", "chemical_potentials_from_elements_at_0_K_eV": {"Te": -0.35, "As": -0.2}, "in_equilibrium_with": ["the phases into which the crystal would decompose, in its place", "solid InAs from the Materials Project", "solid InTe (structure by analogy)"]}}, "bader_charges": {"method": "Bader's partition of r²SCAN+rVV10's density in our DFT code, on VASP's structures and spins, in units of e. They are usually much smaller than formal charges.", "by_the_cell's_charge": {"+1": {"guest": -0.86, "atom_that_it_replaces": -1.15, "nearest_neighbours": [{"element": "In", "count": 3, "mean_charge": 0.84, "in_the_perfect_crystal": 0.84}, {"element": "Al", "count": 1, "mean_charge": 2.06, "in_the_perfect_crystal": 2.08}]}}}, "second_code": {"method": "Our DFT code repeated the stable states in r²SCAN+rVV10 as single points on VASP's structures and spins, with its own PAW files and its own energies of the elements. It then searched each for a lower electronic state, with the spin free and the atoms held. The structures, the band edges, any change in a larger supercell and any hydrogen-like estimate are taken from the first calculation, so those aren't checked.", "formation_energy_from_the_elements_in_mid_gap": {"VASP_eV": -0.11, "dft_eV": -0.13, "difference_as_percent": -22.6}, "search_by_charge": {"+1": "It found no state more than 0.05 eV lower."}}}, "HSE06": {"method": {"name": "HSE06 supercell at one k-point, with the atoms relaxed from where r²SCAN+rVV10 left them after a search in PBEsol, and corrected for its size, with r²SCAN+rVV10's changes of energy in a larger supercell of 96 atoms at four k-points", "program": "Our DFT code, after the semilocal runs in VASP 6.6.1, with our own scripts for the search, the relaxations and the size correction", "known_error": "As it's run here, 19 levels of single donors were 0.10 eV from measured ones on average, or 32% of their mean depth. It gave no value for 1 more, which may be the harder ones. The tests of the method as it's run here weren't blind: the calculation, and our rules for which values count, were refined after results on those cases had been seen, though nothing was fitted to them. With an earlier build of VASP, no larger supercell and the atoms held, a blind test missed our pass mark on 20 donors, whose depths were 0.13 eV from measured ones on average (59% of the mean depth)."}, "values": {"host_band_gap_eV": 1.04, "stable_charges": [1, 0], "transition_levels": [{"charges": "+1/0", "rests_on": "a hydrogen-like model with r²SCAN's band mass", "above_valence_band_eV": 1.04, "below_conduction_band_eV": 0.0, "kind": "shallow donor"}]}}, "DD-RSH-CAM": {"method": {"name": "DD-RSH-CAM supercell at one k-point, with the atoms relaxed from where r²SCAN+rVV10 left them after a search in PBEsol, and corrected for its size, with r²SCAN+rVV10's changes of energy in a larger supercell of 96 atoms at four k-points", "program": "Our DFT code, after the semilocal runs in VASP 6.6.1, with our own scripts for the search, the relaxations and the size correction", "known_error": "As it's run here, 20 levels of single donors were 0.15 eV from measured ones on average, or 50% of their mean depth, and mostly too deep. The tests of the method as it's run here weren't blind: the calculation, and our rules for which values count, were refined after results on those cases had been seen, though nothing was fitted to them. With an earlier build of VASP, no larger supercell and the atoms held, a blind test missed our pass mark on 17 donors, whose depths were 0.19 eV from measured ones on average (79% of the mean depth)."}, "values": {"host_band_gap_eV": 1.15, "stable_charges": [1, 0], "transition_levels": [{"charges": "+1/0", "rests_on": "a hydrogen-like model with r²SCAN's band mass", "above_valence_band_eV": 1.15, "below_conduction_band_eV": 0.0, "kind": "shallow donor"}]}}}, "agreement": "The functionals r²SCAN+rVV10, HSE06 and DD-RSH-CAM agree that this defect can turn positive (a donor level), and that it is stable at a charge of +1 and 0. A level counts here however deep it is, and needn't dope the crystal. The one level that can be compared is (+1/0): r²SCAN+rVV10, HSE06 and DD-RSH-CAM make it shallow by the same hydrogen-like model, and differ by 1% of the gap. These results aren't independent: the hybrids start from r²SCAN+rVV10's structures and spins, or from each other's, and try no other charge, and r²SCAN+rVV10 takes HSE06's band edges.", "formation_energy_from_the_elements_in_mid_gap": {"about": "The guest comes from its element at 0 K, and any atom that it replaces returns to its own, so no compound limits their chemical potentials. The Fermi level is in the middle of HSE06's gap, and each method has its own lowest charge there. The elements have r²SCAN's structures and magnetic orders in each method, but for weak moments and moves worth under 0.05 eV, and any change that r²SCAN found in a larger supercell is added in each. Unless it's noted otherwise, the r²SCAN and rev-vdW-DF2 values are VASP's, shifted by our DFT code's difference from it on single points in r²SCAN. The HSE06 value comes from the same code and supercells as its levels, with no dispersion forces. The rev-vdW-DF2 value comes from single points in VASP on r²SCAN's structures and spins, at each charge within 0.5 eV of the lowest in r²SCAN. HSE06's and rev-vdW-DF2's formation energies haven't been checked against measurements.", "r²SCAN+rVV10": {"program": "VASP, shifted towards our DFT code", "charge": 1, "energy_eV": -0.13}, "HSE06": {"program": "our DFT code", "charge": 1, "energy_eV": -0.18, "by_charge_with_fermi_level_at_valence_band_top_eV": {"+1": -0.7}}, "rev-vdW-DF2": {"program": "VASP, shifted towards our DFT code", "charge": 1, "energy_eV": -0.02}, "agreement": {"on_the_sign": "too near zero to tell", "spread_eV": 0.16, "spread_as_percent_of_the_mean_size": 145}}, "explaining_quantities": {"about": "These are for the first supercell, and the charges that came out stable, except those whose energy is only an estimate. Each functional relaxes from the last one's structure, and stops once it's predicted to gain under 8 meV more (16 in r²SCAN, after its first step), so distances may be a few hundredths of an Å off its own minimum, or still the last one's. One k-point can split bonds that should be equal, by as much as 6% for a soft centre in a narrow gap, and so a splitting of that size doesn't show a real distortion. A guest's move off its site may be false too. Orbitals are Kohn–Sham ones at the supercell's one k-point, which misses the band edges, and count from that functional's own valence-band top with no correction for the cell's charge, so they aren't transition levels. The nearest atoms needn't all be bonded.", "host_band_edges_on_r²SCAN+rVV10's_structure_with_the_mean_potentials_aligned": {"r²SCAN+rVV10": {"valence_band_top_eV": 0.0, "conduction_band_bottom_eV": 0.74}, "HSE06": {"valence_band_top_eV": -0.17, "conduction_band_bottom_eV": 0.87}}, "host_static_permittivity_in_r²SCAN_principal_values": [13.6, 13.6, 13.6], "r²SCAN+rVV10": {"moments_and_shares": "within VASP's atomic spheres", "nearest_atoms_of_the_replaced_atom_Å": {"Al": [2.48], "In": [2.62, 2.62, 2.62]}, "by_charge": {"+1": {"no_atom_moved_in_this_functional": true, "nearest_atoms_Å": {"Al": [2.7], "In": [2.85, 2.86, 2.86]}, "guest_off_its_site_Å": 0.03, "largest_move_of_a_host_atom_Å": 0.25, "the_cell's_moment_μB": 0, "highest_filled_orbital": {"eV": -0.54, "percent_on_the_guest": 1}, "lowest_empty_orbital": {"eV": 1.99, "percent_on_the_guest": 1}}}}, "HSE06": {"moments_and_shares": "Hirshfeld's and Voronoi's, in our DFT code", "nearest_atoms_of_the_replaced_atom_Å": {"Al": [2.48], "In": [2.62, 2.62, 2.62]}, "by_charge": {"+1": {"no_atom_moved_in_this_functional": true, "nearest_atoms_Å": {"Al": [2.7], "In": [2.85, 2.86, 2.86]}, "guest_off_its_site_Å": 0.03, "largest_move_of_a_host_atom_Å": 0.25, "the_cell's_moment_μB": 0, "highest_filled_orbital": {"eV": -0.59, "percent_on_the_guest": 1}, "lowest_empty_orbital": {"eV": 2.34, "percent_on_the_guest": 2}}}}, "DD-RSH-CAM": {"moments_and_shares": "Hirshfeld's and Voronoi's, in our DFT code", "nearest_atoms_of_the_replaced_atom_Å": {"Al": [2.48], "In": [2.62, 2.62, 2.62]}, "by_charge": {"+1": {"no_atom_moved_in_this_functional": true, "nearest_atoms_Å": {"Al": [2.7], "In": [2.85, 2.86, 2.86]}, "guest_off_its_site_Å": 0.03, "largest_move_of_a_host_atom_Å": 0.25, "the_cell's_moment_μB": 0, "highest_filled_orbital": {"eV": -0.58, "percent_on_the_guest": 1}, "lowest_empty_orbital": {"eV": 2.37, "percent_on_the_guest": 2}}}}}, "structure": {"host": {"relaxed_in": "r²SCAN+rVV10", "relaxed_by": "our DFT code", "cell": {"a": 5.973}, "sites": [["In", "3c", 0, 0.5, 0.5], ["Al", "1a", 0, 0, 0], ["As", "4e", 0.2392, 0.2392, 0.2392]], "starting_structure": "an ordered model of a disordered alloy, made by putting other elements into a structure from the Materials Project or the Crystallography Open Database and relaxing it with the learned potential PET-OMat"}, "defect_in_r²SCAN+rVV10": {"supercell_vectors_Å": [[-5.973, -5.973, 5.973], [-5.973, 5.973, 5.973], [-5.973, 0.0, -11.945]], "the_16_nearest_atoms_from_the_guest_by_charge_Å": {"+1": [["Al", -1.56, -1.56, -1.56], ["In", 1.68, 1.67, -1.59], ["In", -1.58, 1.69, 1.68], ["In", 1.69, -1.59, 1.67], ["As", -2.9, -0.01, -2.91], ["As", -2.9, -2.91, -0.01], ["As", -0.01, -2.9, -2.9], ["As", -2.9, -0.04, 3.1], ["As", -2.91, 3.11, -0.04], ["As", -0.04, 3.11, -2.91], ["As", -0.03, -2.91, 3.11], ["As", 3.12, -0.05, -2.9], ["As", 3.12, -2.91, -0.04], ["As", 3.14, 0.01, 3.12], ["As", 3.14, 3.12, 0.0], ["As", 0.02, 3.13, 3.13]]}}}, "notes": {"on all the methods": ["Charges from +1 to −1 were calculated, in a supercell of 48 atoms whose images lie 10.3 Å apart. There, at one mean-value k-point, away from Γ, VASP relaxed 16 defect structures with PBEsol, and then, with r²SCAN+rVV10, the best at each charge that the defect held. A relaxation stops, often at its first step in the second functional, once it is predicted to gain under 4 meV more in the first or 8 meV in the second (16 after its first step), and that gain is counted. One that runs out of steps may have up to 50 meV left. The size correction (after Kumagai and Oba) uses a static permittivity of 13.6. Of the structures in PBEsol, 4 began from random distortions, at a charge of +1. Where PBEsol left other forms near the best there, the lowest few were relaxed in r²SCAN+rVV10 too. That stage found no clearly lower state that is counted.", "At a charge of +1, it has 1 Al at 2.70 Å and 3 In at 2.86 Å, where As had 1 Al at 2.47 Å and 3 In at 2.63 Å.", "Only the nearest neighbours are listed, so longer bonds may be left out.", "Every value leaves out spin–orbit coupling, which in r²SCAN+rVV10 narrows the host's gap by 0.10 eV (14%).", "The host was relaxed with its symmetry kept. On a coarser k-mesh that both codes took, VASP's gap with the supercell's PAW files differs from our DFT code's in HSE06 by −0.013 eV (−1.3%), and in DD-RSH-CAM by −0.074 eV (−6.4%). The conduction-band bottom is set by our DFT code's gap, so depths below it from VASP's cells would change by as much against VASP's own.", "DD-RSH-CAM's share of exact exchange comes from the electronic permittivity in r²SCAN, and wasn't made self-consistent. Fitted to the screening in the random-phase approximation on r²SCAN's bands, its inverse range is 1.17 Å⁻¹.", "The search can still miss a lower structure. In 91 settled defects of a random sample, twelve further random starting structures at each charge that they held lowered the least energy at some Fermi level by over 0.1 eV in 11, in r²SCAN's first supercell. The median of those falls was 0.4 eV (17% of the gap), and the largest 1.9 eV. Counting unstable charges too, 27 of 424 states fell by over 0.1 eV. This record's values include no such further random structures.", "To scale any error here, 0.1 eV is 9.6% of this crystal's gap in HSE06. The tests and other runs of ours that the methods' notes cite mostly used earlier builds of the programs."], "on r²SCAN+rVV10": ["Aligned by the mean electrostatic potential, HSE06's valence-band top lies 0.17 eV below r²SCAN+rVV10's, and its conduction-band bottom 0.13 eV above r²SCAN+rVV10's, whose gap is 0.74 eV with the supercell's settings. Unless it is said below, a deep level stays put while those edges move, so its depth changes by that edge's shift.", "With r²SCAN+rVV10, VASP also relaxed the states that are stable or nearly so in a larger supercell, of 96 atoms whose images lie 14.6 Å apart, and corrected them likewise. That changed their energies by −0.02 eV at +1. In that cell they and the perfect crystal were last relaxed with four k-points in place of one, which by itself changed their energies by up to 0.01 eV. The results include those changes, while the structures are the first cell's. Any other charge takes the change of the nearest one that was repeated. Counting from the valence-band top, the first cell alone gave (+1/0) shallow, under 0.01 eV from the conduction-band bottom by a hydrogen-like model.", "The level (+1/0) is shallow: no deeper state of its electron was found by a search that began in PBEsol, and a hydrogen-like model with a calculated band mass of 0.076 free-electron masses binds it by under 0.01 eV.", "These energies put the crystal 8 meV per atom above its competing phases of other formulas, which is within the functional's error, so it is taken as level with them, which narrows the chemical potentials' range or fixes them.", "With the Fermi level at the valence-band top, the formation energy is 3.38 eV at a charge of −1. By these runs that charge is never stable, and in a larger cell the defect may not keep it.", "With the Fermi level less than 0.50 eV above the valence-band top its energy is below zero, so it would form until it had pushed the Fermi level back.", "The chemical potentials rest on energies at 0 K in r²SCAN+rVV10, by our DFT code, of the elements, the host and any competing phases, each relaxed within its symmetry and searched for lower magnetic states in small cells. Those phases were picked from lists of known and predicted crystals by earlier calculations and learned potentials' estimates, so one may have been missed. Unmeasured cells that seem to be only the host with a little of the guest weren't counted.", "The formation energy depends only on the difference between the two chemical potentials, and other pairs may give the same."], "on HSE06": ["Our DFT code then relaxed the perfect cell and three of the defect's structures in HSE06, on the same lattice but without dispersion forces. The perfect cell's atoms hardly moved. The valence-band top and the gap of 1.04 eV are HSE06's by our DFT code for the crystal's own cell, whose atoms were relaxed likewise, but on a k-mesh and with its symmetry kept. That hardly changed the gap.", "At each structure's end our DFT code searched for a lower electronic state, with the net spin free. The atoms were held in that search, so it can miss a state that is lower only once they have moved. For the states that count it found none more than 0.03 eV lower.", "With r²SCAN+rVV10, VASP also relaxed the states that are stable or nearly so in a larger supercell, of 96 atoms whose images lie 14.6 Å apart, and corrected them likewise. That changed their energies by −0.02 eV at +1. In that cell they and the perfect crystal were last relaxed with four k-points in place of one, which by itself changed their energies by up to 0.01 eV. HSE06 wasn't run in that cell, and its energies at those charges are given the same changes. Any other charge takes the change of the nearest one that was repeated.", "As the Fermi level rises through the gap, the defect's charge goes from +1 to 0. (+1/0) is shallow: no deeper state of its electron was found, and a hydrogen-like model with a calculated band mass of 0.076 free-electron masses binds it by under 0.01 eV. No negative state was found to be stable in the gap.", "Counting from the valence-band top, the study from r²SCAN+rVV10's energies, in the same gap, has (+1/0) shallow, under 0.01 eV from the conduction-band bottom by a hydrogen-like model.", "The defect's own relaxation in HSE06 gained 0.00 eV at +1, 0.01 eV at 0 and 0.01 eV at −1.", "A shallow level's depth isn't the hybrid's own, since the model takes the mass and permittivity that the study in r²SCAN used."], "on DD-RSH-CAM": ["Our DFT code then relaxed the perfect cell and three of the defect's structures in DD-RSH-CAM, on the same lattice but without dispersion forces. The perfect cell's atoms hardly moved. The valence-band top and the gap of 1.15 eV are DD-RSH-CAM's by our DFT code for the crystal's own cell, whose atoms were relaxed likewise, but on a k-mesh and with its symmetry kept. That hardly changed the gap. DD-RSH-CAM's share of exact exchange falls from 100% at short range to 9% at long range, which is the inverse of the crystal's electronic permittivity, and is half way between at 0.4 Å.", "At each structure's end our DFT code searched for a lower electronic state, with the net spin free. The atoms were held in that search, so it can miss a state that is lower only once they have moved. For the states that count it found none more than 0.03 eV lower.", "With r²SCAN+rVV10, VASP also relaxed the states that are stable or nearly so in a larger supercell, of 96 atoms whose images lie 14.6 Å apart, and corrected them likewise. That changed their energies by −0.02 eV at +1. In that cell they and the perfect crystal were last relaxed with four k-points in place of one, which by itself changed their energies by up to 0.01 eV. DD-RSH-CAM wasn't run in that cell, and its energies at those charges are given the same changes. Any other charge takes the change of the nearest one that was repeated.", "As the Fermi level rises through the gap, the defect's charge goes from +1 to 0. (+1/0) is shallow: no deeper state of its electron was found, and a hydrogen-like model with a calculated band mass of 0.076 free-electron masses binds it by under 0.01 eV. No negative state was found to be stable in the gap.", "Counting from the valence-band top, the study from r²SCAN+rVV10's energies, in HSE06's gap of 1.0 eV, has (+1/0) shallow, under 0.01 eV from the conduction-band bottom by a hydrogen-like model.", "The defect's own relaxation in DD-RSH-CAM gained 0.00 eV at +1, 0.01 eV at 0 and 0.01 eV at −1.", "A shallow level's depth isn't the hybrid's own, since the model takes the mass and permittivity that the study in r²SCAN used."]}, "run_times": ["HSE06 single point, with a search for lower states, in our DFT code (48 atoms): 138 s on 8 vCPUs (AMD EPYC).", "HSE06 relaxation, with a search for lower states, in our DFT code, 4 runs (48 atoms): 60 to 939 s each on 8 vCPUs (AMD EPYC, Intel Xeon).", "HSE06 band edges of the host in our DFT code (8 atoms): 7 s on 16 vCPUs (AMD EPYC).", "HSE06 relaxation of the host's own cell in our DFT code (8 atoms): 22 s on 8 vCPUs (Intel Xeon).", "HSE06 band edges of the host in our DFT code (8 atoms): 18 s on 8 vCPUs (AMD EPYC).", "DD-RSH-CAM single point, with a search for lower states, in our DFT code (48 atoms): 179 s on 8 vCPUs (AMD EPYC).", "DD-RSH-CAM relaxation, with a search for lower states, in our DFT code, 4 runs (48 atoms): 82 to 471 s each on 8 vCPUs (AMD EPYC, Intel Xeon).", "DD-RSH-CAM band edges of the host in our DFT code (8 atoms): 8 s on 16 vCPUs (AMD EPYC).", "DD-RSH-CAM relaxation of the host's own cell in our DFT code (8 atoms): 57 s on 8 vCPUs (Intel Xeon).", "DD-RSH-CAM band edges of the host in our DFT code (8 atoms): 63 s on 8 vCPUs (Intel Xeon).", "HSE06 single point of a reference in our DFT code, 2 runs (2 to 3 atoms): 22 to 28 s each on 8 vCPUs (AMD EPYC).", "r²SCAN+rVV10 single point, with a search for lower states, in our DFT code, 2 runs (48 atoms): 31 to 81 s each on 8 vCPUs (AMD EPYC, Intel Xeon).", "r²SCAN+rVV10 single point of a reference in our DFT code, 2 runs (2 to 3 atoms): 8 to 12 s each on 8 vCPUs (AMD EPYC, Intel Xeon)."]}